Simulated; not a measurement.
{"formula": "Mg2GeSe4", "space_group": "Pnma", "property": "point defect", "of": {"defect": "Al on Ge's site"}, "method": {"name": "HSE06 supercell at one k-point, with the atoms held where r²SCAN left them after a search in PBEsol, and corrected for its size", "program": "VASP 6.6.1, with our DFT code for the band gap and the permittivities, and pydefect 0.10.1 for the correction", "known_error": "Only two deep acceptors' levels were checked, which were 0.06 and 0.13 eV deeper than measured; it binds localised holes less deeply than our study in r²SCAN, by up to 2 eV in the widest gaps."}, "notes": ["Charges from +1 to −1 were calculated, in a supercell of 56 atoms whose images lie 10.1 Å apart. There, at one mean-value k-point, away from Γ, VASP relaxed nine defect structures with PBEsol, and then, with r²SCAN, the best at each charge that the defect held. A relaxation stops, often at its first step in the second functional, once it is predicted to gain under 4 meV more in the first or 8 meV in the second, and that gain is counted. One that runs out of steps may have up to 50 meV left. The size correction (after Kumagai and Oba) uses a static permittivity of 9.8 to 11.5 by axis.", "This Al has no valence electron left to give once the defect's charge is −1, so at +1 the further holes are on the host's atoms. Only the nearest neighbours are listed, so longer bonds may be left out.", "The remaining notes are on the crystal's structure and ground state.", "The gap in r²SCAN is typically 20 to 30% too narrow, by our tests."], "caution": "Some of these results are doubtful; see the notes after them.", "values": {"host_band_gap_eV": 2.43, "stable_charges": null, "transition_levels": [{"charges": "+1/0", "above_valence_band_eV": null, "below_conduction_band_eV": null}, {"charges": "0/-1", "above_valence_band_eV": null, "below_conduction_band_eV": null}]}, "structure": {"cell": {"a": 13.503, "b": 7.856, "c": 6.341}, "sites": [["Mg", "4a", 0, 0, 0], ["Mg", "4c", 0.2312, 0.25, 0.4968], ["Ge", "4c", 0.4116, 0.25, 0.9108], ["Se", "4c", 0.0709, 0.25, 0.748], ["Se", "4c", 0.4073, 0.25, 0.2787], ["Se", "8d", 0.168, 0.5157, 0.2458]], "relaxed_in": "r²SCAN", "starting_structure": "a calculated one from the Materials Project"}, "ground_state": {"method": "r²SCAN", "program": "our DFT code", "energy_above_hull_meV_per_atom": 0, "magnetic_order": "none"}, "notes_on_the_results": {"notes": ["VASP then ran HSE06 on three of the defect's structures and on the perfect cell, with the atoms held. Those are the states that were stable in r²SCAN or might become so, and the hybrid hasn't tested any other charge. The valence-band top is the perfect cell's highest level, moved by r²SCAN's step from its k-point to the true top, and the gap of 2.4 eV is HSE06's by our DFT code.", "As the Fermi level rises through the gap, the defect's charge seems to go from +1 to 0, then −1. (+1/0) isn't settled: at a charge of 0, the study in r²SCAN, with self-interaction taken out, traps its hole, and the hybrid binds it less than that study does, and by under 0.6 eV if at all, on a structure from that study. The charge of +1 may not be stable at all, since the state at a charge of 0 may lie lower. (0/−1) isn't settled: at a charge of 0, the study in r²SCAN, with self-interaction taken out, traps its hole, and the hybrid binds it less than that study does, and by under 0.6 eV if at all, on a structure from that study. Whatever that state's energy, the charges +1 and −1 cross 0.18 eV above the valence-band top and 2.25 eV below the conduction-band bottom, so the acceptor level is at least that deep.", "Counting from the valence-band top, the study from r²SCAN's energies, in the same gap, has (0/−1) at 0.48 eV. That study's energy at a charge of 0 isn't plain r²SCAN's, whose self-interaction tends to spread a carrier. The trapped hole's energy is taken from its orbital, as calculated in the same structure without that carrier.", "At a charge of −1, it has 4 Se at 2.35 to 2.39 Å, where Ge had 4 Se at 2.33 to 2.38 Å. At a charge of +1, it has 4 Se at 2.30 to 2.47 Å, where Ge had 4 Se at 2.33 to 2.38 Å, and lies 0.6 Å off the site, and 2 Se atoms have moved 0.7 to 0.9 Å off their sites, and two Se have formed a bond of 2.49 Å.", "With self-interaction taken out, the study in r²SCAN traps a hole 0.48 eV from the valence-band top, at a charge of 0. Methods can differ by half an eV or more on such a carrier, even on one structure.", "These further numbers aren't settled. A state at a charge of 0 isn't counted, since a carrier is bound less than in r²SCAN with its self-interaction taken out. If it is counted, then by HSE06's own states, at +1, 0 and −1, (+1/0) lies 0.18 eV above the valence-band top, and (0/−1) lies 0.18 eV above the valence-band top.", "No starting structure put a second hole into the first one's distortion, so a state with two may lie lower than any here, which would deepen its level or add one.", "HSE06 often makes so wide a gap too narrow, by a few tenths of an eV or, in the widest, by over 2 eV, so levels may lie further from one edge or both than is given, and one just inside the true gap may be missed.", "The remaining notes are on the crystal's structure and ground state.", "Learned potentials relaxed some other structures of this formula and put them higher, and DFT didn't calculate them, so one may still be lower."]}, "run_times": {"this_property": ["Our DFT code, r²SCAN single point (28 atoms, 18 k-points): 24 s on 4 vCPUs (AMD EPYC).", "Our DFT code, HSE06 single point with band energies (28 atoms, 18 k-points, bands at 1 k-point): 2.7 min on 32 vCPUs (AMD EPYC).", "Our DFT code, r²SCAN single point with band energies (28 atoms, 32 k-points, bands at 4 k-points): 13 s on 16 vCPUs (AMD EPYC).", "Our DFT code, r²SCAN DFPT Γ-point phonons, permittivity and Born charges with their ground state (28 atoms, 24 k-points, further k-points of its own for the field's response): 5.5 min on 16 vCPUs (AMD EPYC).", "pydefect, finite-size charge corrections, 17 runs: 2 to 5 s each on 4 vCPUs, summing to 53 s.", "Its runs, timed or not, include those on the perfect crystal, and the semilocal search for the defect's structures."]}}